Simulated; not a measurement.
{"formula": "K3Au3Sb2", "space_group": "R-3m", "property": "point defect", "of": {"defect": "K vacancy", "site": ["K", "6c", 0, 0, 0.4204]}, "method": {"name": "HSE06 supercell at one k-point, with the atoms held where r²SCAN+rVV10 left them after a search in PBEsol, and corrected for its size", "program": "VASP 6.6.1, with our DFT code for the band gap and the permittivities, and pydefect 0.10.1 for the correction"}, "notes": ["Charges from +1 to −1 were calculated, in a supercell of 48 atoms whose images lie 11.8 Å apart. There, at one mean-value k-point, away from Γ, VASP relaxed seven defect structures with PBEsol, and then, with r²SCAN+rVV10, the best at each charge that the defect held. A relaxation stops, often at its first step in the second functional, once it is predicted to gain under 4 meV more in the first or 8 meV in the second, and that gain is counted. One that runs out of steps may have up to 50 meV left. The size correction (after Kumagai and Oba) uses a static permittivity of 14.5 to 17.2 by axis. Of two sites it is on the one that is lowest at a charge of −1, by 0.16 eV in PBEsol. Its other charges were started only there, and on another site its levels may differ.", "A shallow level's depth isn't the hybrid's own, since the model takes its mass and permittivity from the study in r²SCAN.", "The remaining notes are on the crystal's structure and ground state.", "Without spin–orbit coupling, a narrow gap in r²SCAN+rVV10 of a compound of Sb, Te, Hg or Tl can be too wide as well as too narrow.", "With spin–orbit coupling a gap in r²SCAN+rVV10 is usually too narrow, so it needn't be nearer the real one than the gap without."], "caution": "Some of these results are doubtful; see the notes after them.", "values": {"host_band_gap_eV": 1.39, "stable_charges": [0, -1], "transition_levels": [{"charges": "0/-1", "above_valence_band_eV": 0.02, "below_conduction_band_eV": 1.37, "kind": "shallow acceptor"}]}, "structure": {"cell": {"a": 6.154, "c": 21.542}, "sites": [["K", "3a", 0, 0, 0], ["K", "6c", 0, 0, 0.4204], ["Au", "9d", 0.5, 0, 0.5], ["Sb", "6c", 0, 0, 0.2599]], "relaxed_in": "r²SCAN+rVV10", "starting_structure": "a measured one from the Crystallography Open Database"}, "ground_state": {"method": "r²SCAN+rVV10", "program": "our DFT code", "energy_above_hull_meV_per_atom": 0, "magnetic_order": "none"}, "notes_on_the_results": {"notes": ["VASP then ran HSE06 on two of the defect's structures and on the perfect cell, with the atoms held. Those are the states that were stable in r²SCAN or might become so, and the hybrid hasn't tested any other charge. The valence-band top is the perfect cell's highest level, moved by r²SCAN's step from its k-point to the true top, and the gap of 1.4 eV is HSE06's by our DFT code. These values leave out spin–orbit coupling, which narrows the ground state's gap by 0.31 eV.", "As the Fermi level rises through the gap, the defect's charge goes from 0 to −1. (0/−1) is shallow: no deeper state of its hole was found, and a hydrogen-like model with a calculated band mass of 0.4 free-electron masses binds it by roughly 0.023 eV. No positive state was found to be stable in the gap.", "Counting from the valence-band top, the study from r²SCAN+rVV10's energies, in the same gap, has (0/−1) shallow, about 0.023 eV from the valence-band top by a hydrogen-like model.", "At a charge of −1, its 4 nearest K (at first 3.43 to 4.02 Å away) move about 0.45 Å inwards, its 4 nearest Sb (at first 3.46 to 3.57 Å away) move by under 0.05 Å on average, and its 6 nearest Au (at first 3.52 Å away) move about 0.05 Å outwards.", "In HSE06 some of the charge is in a band at a charge of 0, so that state is left out.", "These further numbers aren't settled. A state at a charge of 0 isn't counted, since some of the charge is in a band. If it is counted, then by HSE06's own states, at 0 and −1, (0/−1) lies 0.10 eV above the valence-band top. The energy of so spread a hole depends on the cell. At its one k-point, the perfect crystal's highest filled level lies 0.12 eV below the valence-band top, and the hole gains up to 0.09 eV by exchange with itself."], "on_the_method": {"known_error": "This sort of defect wasn't checked systematically, but donors' levels deeper than 0.1 eV were 0.3 eV from measured ones on average, and anion vacancies' 0.5 eV."}}, "run_times": {"this_property": ["Our DFT code, r²SCAN single point, 2 runs (8 atoms): 7 s (50 k-points) and 10 s (196 k-points) on 4 vCPUs (AMD EPYC).", "Our DFT code, r²SCAN single point with band energies, 2 runs (8 atoms, 50 k-points): 9 s (bands at 26 k-points) and 13 s (bands at 48 k-points) on 4 vCPUs (AMD EPYC).", "Our DFT code, HSE06 single point with band energies (8 atoms, 108 k-points, bands at 2 k-points): 86 s on 16 vCPUs (Intel Xeon).", "Our DFT code, r²SCAN single point with band energies (8 atoms, 108 k-points, bands at 4 k-points): 8 s on 4 vCPUs (Intel Xeon).", "Our DFT code, r²SCAN DFPT Γ-point phonons, permittivity and Born charges with their ground state (8 atoms, 108 k-points, 7×7×7 k-mesh for the density and further k-points of its own for the field's response): 2.6 min on 16 vCPUs (Intel Xeon).", "pydefect, finite-size charge corrections, 7 runs: 2 to 3 s each on 4 vCPUs, summing to 16 s.", "Its runs, timed or not, include those on the perfect crystal, and the semilocal search for the defect's structures."]}}